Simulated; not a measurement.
{"formula": "HfInBi2", "space_group": "R-3m", "property": "Bader charges", "method": {"name": "r²SCAN+rVV10, with Bader's analysis of the density", "program": "our DFT code", "known_error": "In our tests on over 100 crystals, our DFT code's and VASP's mean charges of an element differed by 0.01 e in the median, and by about 0.3 e at most, in perchlorates, where our DFT code's match a calculation with all the electrons."}, "notes": ["A Bader charge is not an oxidation state: in a salt it's usually smaller, and in an alloy it also counts how the atoms share the space.", "Our own script averages the atoms' charges, and gives any maximum of the density on a bond between two like atoms of a non-metal or metalloid to those atoms.", "Electrons between the atoms, as in an electride, count as an atom's unless the density has a maximum there.", "The values leave out spin–orbit coupling."], "structure": {"cell": {"a": 3.359, "c": 34.67}, "sites": [["Hf", "3a", 0, 0, 0], ["In", "3b", 0, 0, 0.5], ["Bi", "6c", 0, 0, 0.4033]], "relaxed_in": "r²SCAN+rVV10", "starting_structure": "a calculated one from the Alexandria database"}, "values": {"mean_charges_e": {"Hf": 0.89, "In": 0.11, "Bi": -0.5}, "mean_basin_volumes_Å3": {"Hf": 19.1, "In": 30.7, "Bi": 31.5}}, "ground_state": {"method": "r²SCAN+rVV10", "program": "our DFT code", "energy_above_hull_meV_per_atom": 145, "magnetic_order": "none"}, "run_times": {"this_property": ["Our DFT code, r²SCAN+rVV10 single point with Bader charges (4 atoms, 2,000 k-points): 23 s on 4 vCPUs (Intel Xeon)."]}}